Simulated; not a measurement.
{"formula": "C12H13NO5", "space_group": "P-1", "property": "effective masses", "method": {"name": "r²SCAN+rVV10 without spin–orbit coupling or phonons, as the bare bands' conductivity masses, averaged over each edge's carriers at 300 K", "program": "The DFT code and BoltzTraP2 26.3.1"}, "notes": ["A carrier's mass is the harmonic mean over directions.", "The distance to the next band is the least at one k-point, among the states within 0.1 eV of the edge.", "Values are capped at 50 mₑ. A heavier mass is only rough, and the interpolation's noise can make it far too light.", "Coordinates of k are in the reciprocal axes of the conventional cell.", "The remaining notes are on the crystal's structure and ground state.", "In a crystal of molecules, the gap in r²SCAN+rVV10 was typically 35 to 45% narrower than by G₀W₀ in our tests."], "structure": {"cell": {"a": 8.214, "b": 8.511, "c": 8.745, "alpha": 67.7, "beta": 78.88, "gamma": 82.22}, "sites": [["C", "2i", 0.0069, 0.272, 0.1215], ["C", "2i", 0.0195, 0.3043, 0.3837], ["C", "2i", 0.0419, 0.6425, 0.7661], ["C", "2i", 0.1182, 0.1295, 0.1557], ["C", "2i", 0.1325, 0.1615, 0.4209], ["C", "2i", 0.1774, 0.0789, 0.306], ["C", "2i", 0.2098, 0.1081, 0.7092], ["C", "2i", 0.2197, 0.0652, 0.5589], ["C", "2i", 0.269, 0.6438, 0.1993], ["C", "2i", 0.3085, 0.9334, 0.5187], ["C", "2i", 0.4154, 0.7843, 0.6077], ["C", "2i", 0.4319, 0.3128, 0.8874], ["H", "2i", 0.0178, 0.6293, 0.5302], ["H", "2i", 0.0422, 0.6829, 0.9951], ["H", "2i", 0.1291, 0.5319, 0.797], ["H", "2i", 0.1564, 0.064, 0.0686], ["H", "2i", 0.1722, 0.6077, 0.3075], ["H", "2i", 0.242, 0.7745, 0.1184], ["H", "2i", 0.2753, 0.5588, 0.1311], ["H", "2i", 0.3187, 0.3172, 0.8383], ["H", "2i", 0.3577, 0.9048, 0.7978], ["H", "2i", 0.4173, 0.3947, 0.9597], ["H", "2i", 0.4261, 0.6945, 0.3337], ["H", "2i", 0.46, 0.5025, 0.3294], ["H", "2i", 0.4632, 0.1824, 0.9663], ["O", "2i", 0.1252, 0.2333, 0.7229], ["O", "2i", 0.2849, 0.9409, 0.3656], ["O", "2i", 0.2957, 0.0077, 0.8273], ["O", "2i", 0.4397, 0.7659, 0.7519], ["O", "2i", 0.4737, 0.6834, 0.5335], ["N", "2i", 0.4312, 0.6293, 0.254]], "relaxed_in": "r²SCAN+rVV10", "starting_structure": "a measured one from the Crystallography Open Database"}, "values": {"electron_mass_mₑ": 5.1, "electron_masses_by_direction_mₑ": {"at 13° from a": 2.1, "at 16° from [01−1]": 9.0, "at 11° from [011]": "over 50"}, "electron_density_of_states_mass_mₑ": 7.2, "effective_density_of_conduction_states_at_300_K_per_cm3": 4.9e+20, "conduction_bottom_at": "zone-boundary point k = (0.5, 0, 0.5)", "distance_to_the_next_conduction_band_eV": 0.27, "hole_mass_mₑ": 3.3, "hole_masses_by_direction_mₑ": {"at 6° from [1−11]": 1.6, "at 15° from [11−1]": 3.4, "at 12° from [011]": "over 50"}, "hole_density_of_states_mass_mₑ": 4.7, "effective_density_of_valence_states_at_300_K_per_cm3": 2.6e+20, "valence_top_at": "Γ", "distance_to_the_next_valence_band_eV": 0.16}, "ground_state": {"method": "r²SCAN+rVV10", "program": "dft", "energy_above_hull_meV_per_atom": 178, "magnetic_order": "none"}, "notes_on_the_results": {"notes": ["Electrons, whose edge lies at the zone-boundary point k = (0.5, 0, 0.5): 2.09 mₑ at 13° from a, 9.00 at 16° from [01−1] and 490 at 11° from [011], with a harmonic mean of 5.06. Their density-of-states mass, with all bands and valleys, is 7.21 mₑ. At the edge's own wavevector, the next band lies 0.46 eV higher. Among the states within 0.1 eV of the edge, that vertical distance falls to about 0.27 eV.", "Holes, whose edge lies at Γ: 1.64 mₑ at 6° from [1−11], 3.39 at 15° from [11−1] and 250 at 12° from [011], with a harmonic mean of 3.30. Their density-of-states mass, with all bands and valleys, is 4.74 mₑ. At the edge's own wavevector, the next band lies 0.32 eV lower. Among the states within 0.1 eV of the edge, that vertical distance falls to about 0.16 eV."], "on_the_method": {"known_error": "We have no test on crystals of molecules or on bands as narrow as its electrons' and holes', whose masses depend strongly on the functional, and whose real carriers often hop as small polarons."}}, "run_times": {"this_property": ["r²SCAN+rVV10 single point with band energies, 6 runs (62 atoms, 3×3×3 k-mesh): from 11 s (bands at 1 k-point) to 86 s (bands at 320 k-points) on 16 vCPUs (Intel Xeon), summing to 4.5 min.", "BoltzTraP2, band interpolation and Boltzmann transport (62 atoms, 5 bands, 350 irreducible k-points): 8 s on 4 vCPUs (AMD EPYC).", "Together these used 73 vCPU-minutes."]}}